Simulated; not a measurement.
{"property": "adsorption energy", "adsorbate": "CH4", "adsorbate_name": "methane", "adsorbate_formula": "CH4", "surface": "bare WC(0001), ending in W", "series": ["Adsorption of the hydrides of C, N, O and F on bare WC(0001), ending in W, changing the element"], "definition": "The energy of the slab with one adsorbate, less those of the relaxed clean slab and the free adsorbate, so that a negative one means binding. It has no zero-point, thermal or spin–orbit term.", "method": "Plane-wave PAW DFT, with a dipole correction and Gaussian smearing of 0.2 eV, extrapolated to none. r²SCAN+rVV10 relaxed the slabs at a cutoff of 570 eV with a shifted 2×2 mesh, and their energies are single points with a Γ-centred 3×3 mesh. rev-vdW-DF2 and vdW-DF2 each relaxed the lowest structure and its references again, with no search of its own (so a looser form may be lower in it) and with the slab scaled to its own lattice, at 510 eV (570 for vdW-DF2). The free adsorbate is in a box, at Γ with 0.01 eV of smearing. The DFT code's cutoffs are the middle of a smooth edge, and its single points have its search for lower electronic states. The slab's runs have no spin.", "slab": "The slab was cut from the bulk crystal, with 7 atomic layers, and W outermost on both sides. The lowest 3 are held at the bulk's places. Its cell has 48 W and 36 C, and one adsorbate on one side, which is 1.14 per nm².", "search": "The learned potential PET-MAD with D3 and another learned potential proposed poses from 208 starts and 48 further moves. DFT took a few steps in 10 trials, and went on to relax 4. The search was for the whole molecule, and didn't look for its reactions, whose products may lie much lower. Starts were put in contact, so a barrier may lie between the gas and a structure here.", "known_errors": "Against 5 measured energies of small molecules on RuO₂, IrO₂ and TiN, r²SCAN+rVV10 failed our check. It missed them by 0.47 eV on average (41% of their mean), mostly binding too strongly. The other methods' errors in the energies were 31% in rev-vdW-DF2, 17% in vdW-DF2 and 36% in RPBE. Against the RPA on its own structures, on Cu, Ru, Mo and TiN, r²SCAN+rVV10 bound molecules more strongly by 0.42 eV on average (44%, in 38 cases), and atoms and radicals by 0.45 eV (12%, in 17). rev-vdW-DF2 did so by 21% and 13%. In 70 random cases, two searches that were at least as thorough as this one differed by over 0.05 eV in five (by up to 1.2 eV, or about 50%), and in a sixth only one of them found a minimum with the molecule whole. So a lower structure is missed in a few per cent or more. In 25 cases, 1.3 to 2 times the area moved the energy by 0.02 eV on average (1%), and 0.19 at most. On ten metallic faces two more held layers moved CO's and O's energies by 0.06 eV on average (2%), and by 0.13 at most.", "adsorption_energy_eV": {"r²SCAN+rVV10": -0.16, "rev-vdW-DF2": -0.13, "vdW-DF2": -0.12}, "agreement": "The 3 functionals agree on the sign. They span 0.04 eV, or 25% of r²SCAN+rVV10's value.", "in_r²SCAN+rVV10": {"geometry": {"about": "A bond here is a distance within 0.4 Å of the sum of two covalent radii, or 0.3 Å with H, and a partial one within about 0.7 Å.", "binding": "Its H is near enough to the surface's W for a long or partial bond.", "bonds_to_the_surface": {"adsorbate H (which had bonds to 1 C) to surface W (which had 3 C among its neighbours)": {"ang": [2.62], "bond_index_ICOBI": [0.03]}}, "height_of_its_lowest_C_over_the_outermost_W_ang": 3.43, "its_most_changed_bonds_free_and_adsorbed_ang": {"C–H": [[1.088, 1.099], [1.087, 1.089], [1.087, 1.088], [1.088, 1.088]]}, "largest_move_in_the_slab_but_for_H_ang": {"W": 0.01}, "shortest_distance_to_its_periodic_images_ang": 8.48}, "parts_of_the_energy_eV": {"straining_the_slab": 0.0, "straining_the_adsorbate": 0.0, "joining_the_two_in_those_shapes": -0.16}, "rVV10's_term_within_the_whole_eV": -0.13, "bader_charges_e": {"net_on_the_adsorbate's_atoms": -0.03, "at_its_closest_bonds_before_and_after": {"adsorbate H (which had bonds to 1 C)": [-0.01, -0.05], "surface W (which had 3 C among its neighbours)": [0.72, 0.76]}}, "dipole_of_the_free_adsorbate_debye": 0.0, "work_function_clean_and_covered_eV": [5.17, 4.93], "d_band_centre_of_the_clean_site_from_the_fermi_level_eV": {"W": 0.42}, "vibrations": {"about": "Harmonic and unscaled. The slab is fixed. Modes against the surface are rough, and those under 100 cm⁻¹ aren't listed.", "free_per_cm": [3151, 3149, 3149, 3031, 1561, 1561, 1326, 1325, 1325], "adsorbed_per_cm": [3148, 3140, 3065, 2940, 1542, 1515, 1321, 1301, 1289, 186], "change_of_zero_point_energy_on_adsorption_eV": 0.01}, "other_relaxed_structures": [{"binding": "No atom of it is within bonding distance of the surface, and it has no ordinary hydrogen bond.", "energy_from_the_same_zero_eV": -0.16}], "structure": {"about": "In Å, from the slab's nearest atom, with z along the outward normal.", "cell_ang": [[10.071, 0.0, 0.0], [-5.035, 8.721, 0.0], [0.0, 0.0, 25.0]], "adsorbate": ["C -0.16 0.29 3.42", "H 0.16 -0.21 4.34", "H 0.05 -0.39 2.59", "H 0.39 1.22 3.29", "H -1.23 0.49 3.45"], "nearest_atoms_of_the_slab": ["W 0.00 0.00 0.00", "W 0.00 -2.91 -0.01", "W 0.00 2.91 -0.02", "W 2.52 -1.45 -0.01", "W -2.52 -1.46 -0.01", "W -2.52 1.46 -0.01", "W 2.52 1.45 -0.01", "C -0.84 -1.45 -1.37", "C 1.68 0.00 -1.37", "C -0.84 1.45 -1.37"]}}, "as_the_other_functionals_relaxed_it": {"rev-vdW-DF2": {"lattice_longer_by_percent": 0.3, "binding": "No atom of it is within bonding distance of the surface, and it has no ordinary hydrogen bond.", "distance_from_its_H_to_W_ang": 2.73}, "vdW-DF2": {"lattice_longer_by_percent": 2.4, "binding": "No atom of it is within bonding distance of the surface, and it has no ordinary hydrogen bond.", "distance_from_its_H_to_W_ang": 3.44}}, "orbital_levels_from_the_vacuum_eV": {"about": "An empty level within 1.2 eV of the vacuum is left out.", "r²SCAN+rVV10": {"free_adsorbate": {"highest_filled": -9.78}}}, "runs_below": "They are those on the slab with its adsorbate, and any that ran out of memory. The references' had like inputs, and are left out with their warnings. The first steps were stopped after six on purpose, which the DFT code can call a failure.", "run_times": ["relaxations with a learned potential, and not DFT (89 atoms): 12 s on one shared H100.", "search for poses with the learned potential PET-MAD-S 1.6.0 and D3 (89 atoms): 696 s on 16 vCPUs (AMD EPYC).", "r²SCAN+rVV10 first steps from several poses in the DFT code, 3 runs (89 atoms): 218 to 832 s each on 8 vCPUs (AMD EPYC, Intel Xeon).", "r²SCAN+rVV10 relaxation, 4 runs (89 atoms): 50 to 311 s each on 8 vCPUs (AMD EPYC, Intel Xeon).", "r²SCAN+rVV10 forces at displaced structures, for vibrations, in the DFT code (89 atoms): 3,745 s on 8 vCPUs (Intel Xeon).", "r²SCAN+rVV10 single point, 2 runs (89 atoms): 224 to 692 s each on 8 vCPUs (AMD EPYC, Intel Xeon).", "rev-vdW-DF2 relaxation (89 atoms): 227 s on 8 vCPUs (AMD EPYC).", "rev-vdW-DF2 single point (89 atoms): 71 s on 8 vCPUs (AMD EPYC).", "vdW-DF2 relaxation (89 atoms): 1,193 s on 8 vCPUs (Intel Xeon).", "vdW-DF2 single point (89 atoms): 77 s on 8 vCPUs (AMD EPYC)."]}